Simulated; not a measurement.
{"material": "amorphous SiO₂/largely crystalline HfO₂ with an oxide layer of 50% Mg and 50% Sr", "family": "dipole layers between amorphous silica and largely crystalline hafnia", "design": {"dopant": "Mg", "codopant": "Sr", "share": 50}, "added_cations_1e14_per_cm2": {"Mg": 3.63, "Sr": 3.63}, "method": "Learned potentials made this structure. NEP89 quenched the two films, and PET-MAD relaxed them, and then, with every mass set to 25 u, melted the middle of the stack at 5000 K, held it at 3200 K for 4.5 ps, cooled it to 1400 K in 9 ps and then to 100 K, and relaxed it. r²SCAN at 500 eV (PAW, Γ point, dipole correction) then relaxed it for up to 12 steps, towards 0.12 eV/Å. Atoms tagged 0 stayed where the potentials put them, and those tagged 2 moved as one body. The undoped stacks' and crystalline oxides' values were calculated beforehand in the DFT code, with the same PAW files. A threshold shift is the vacuum step of a blank, which is the same stack with a layer of HfO₂, less this stack's.", "check_against_measurements": "This method missed its check: for six elements, differences between mean shifts were 0.32 V off, where 0.25 was allowed and predicting no change gives 0.44. That supports a large change's direction, and not its size. The other quantities are unchecked. Measured with Sr alone, in other stacks: the most negative of five caps of unknown dose (Kirsch et al., Applied Physics Letters, 2008), whose shifts were 0.25 to 0.6 V in size (Sivasubramani et al., VLSI Symposium 2007).", "limits": "There is no silicon channel, gate metal or fixed charge, and the layer was put at the interface by hand. The potentials have no explicit long-range electrostatics. PET-MAD's energies favour large dipoles more than r²SCAN's do, so it probably exaggerates differences between layers. The slab's free faces can set its gap. The melt's height is fixed by an assumed volume for each oxide, which the added thickness mostly repeats.", "note": "This is one small glass. Its step scatters from glass to glass by 0.6 to 1.2 V, depending on the layer, so only the mean of many is a prediction. A state's shares are as the DFT code divides it among the atoms, and another division would give other shares.", "zero_of_the_shifts": "The blank only adds HfO₂ to HfO₂, which should shift nothing, yet its vacuum step lies 0.26 ± 0.05 V from that of the stack with no layer, for an unknown cause. So the zero of these shifts is unsure by about that much, and those from the blank were mostly more negative than the measured ones.", "threshold_shift_of_all_cells_V": {"mean": -0.717, "standard_error": 0.08, "cells": 128, "mean_from_the_stack_with_no_layer": -0.452}, "r2SCAN": {"vacuum_step_hafnia_less_silica_eV": 0.333, "slab_gap_eV": 3.245, "highest_filled_state_shares": {"Si": 0.01, "O": 0.95, "Hf": 0.04, "Mg": 0.0, "Sr": 0.0}, "lowest_empty_state_shares": {"Si": 0.25, "O": 0.64, "Hf": 0.0, "Mg": 0.1, "Sr": 0.02}, "threshold_shift_V": -2.116, "largest_force_left_eV_per_angstrom": 0.058, "dopants": {"Mg": {"effective_coordination_number": 4.01, "oxygen_bond_angstrom": 1.991, "share_of_its_oxygens_on_Si": 0.56, "share_of_its_oxygens_on_Hf": 0.56}, "Sr": {"effective_coordination_number": 5.23, "oxygen_bond_angstrom": 2.579, "share_of_its_oxygens_on_Si": 0.82, "share_of_its_oxygens_on_Hf": 0.41}}, "Si_O_Si_bridges": 39, "oxygens_on_one_Si": 18, "O_O_bonds": 0}, "structure_from_the_learned_potentials": {"cell_angstrom": [10.5, 10.5, 29.0], "elements": "Si Si Si O O Si O Si O O O O O Si O Si O Si O O O Si O O Si O O O O O Si Si Si O Si Si O Si O O O O Si O Si O O O O O Si Si O O O Si Si O O O Si O O Si O O O O O O O O O O Hf O Hf Hf Hf O O Hf O O O O O O Hf Hf O Hf Hf O O Hf Hf O O Hf Hf Hf O O O Hf O Hf O Hf Hf O O O O O Hf O O Hf O O O O O O O O O O Hf O O O O O Hf O O Hf O O O Hf Mg O O Mg Sr Mg Mg O Sr O Sr Sr O O O O", "tags": "0111111110000101010111011111001000110011111001111100000000010000100101112111222211211221122121221212212121112212111211221111212112112221212222211111111111111111", "positions_angstrom": [[6.223, 4.49, 6.75], [6.419, 4.626, 9.791], [8.223, 2.686, 10.943], [3.108, 2.861, 11.661], [9.333, 0.145, 14.735], [8.835, 6.488, 10.925], [7.838, 7.742, 11.077], [8.478, 6.345, 13.939], [3.574, 6.243, 12.312], [4.187, 0.811, 6.099], [7.568, 8.087, 6.201], [6.368, 3.982, 8.278], [7.666, 4.291, 6.002], [3.988, 7.598, 16.261], [9.73, 7.758, 7.682], [3.294, 1.248, 11.84], [4.166, 2.169, 8.293], [10.009, 4.914, 16.376], [9.373, 4.705, 7.936], [10.246, 3.285, 16.405], [9.885, 10.198, 11.791], [0.883, 9.877, 12.138], [4.89, 8.663, 6.554], [1.298, 9.591, 13.647], [8.457, 9.28, 14.908], [7.71, 5.599, 10.028], [7.296, 9.556, 13.8], [6.596, 9.766, 10.678], [3.679, 10.112, 8.393], [10.27, 10.38, 7.41], [7.416, 0.068, 9.529], [9.988, 9.17, 8.423], [6.169, 7.696, 7.01], [6.127, 0.39, 8.575], [6.536, 8.2, 10.238], [3.968, 6.553, 10.818], [9.416, 6.224, 5.652], [9.2, 7.764, 6.147], [9.465, 3.508, 10.253], [1.222, 4.491, 9.667], [1.795, 0.635, 11.519], [10.267, 6.893, 10.189], [1.212, 7.76, 10.096], [8.571, 9.499, 9.101], [10.389, 3.931, 8.949], [5.138, 7.692, 10.887], [8.104, 1.411, 9.963], [6.739, 3.43, 10.839], [2.664, 6.96, 9.864], [1.986, 1.661, 17.812], [9.216, 4.729, 6.306], [3.746, 9.859, 6.773], [6.428, 7.874, 8.633], [5.076, 3.48, 6.144], [2.205, 9.547, 6.232], [0.645, 10.102, 6.076], [0.906, 2.618, 6.407], [0.977, 9.071, 9.044], [0.717, 1.18, 5.604], [4.815, 5.206, 10.082], [3.995, 2.358, 6.673], [5.842, 6.102, 6.712], [2.51, 2.918, 6.281], [4.596, 0.791, 9.056], [4.341, 0.876, 10.615], [0.59, 2.769, 8.027], [10.373, 3.712, 5.73], [1.407, 8.406, 11.546], [10.183, 8.895, 5.381], [9.718, 0.618, 17.959], [1.03, 5.446, 16.244], [4.452, 1.262, 19.669], [9.73, 4.761, 21.797], [6.251, 6.189, 17.865], [6.368, 7.336, 19.459], [6.461, 0.925, 17.801], [0.981, 0.626, 22.09], [6.23, 8.534, 23.186], [2.726, 3.287, 23.189], [6.23, 10.008, 21.797], [3.205, 6.847, 17.525], [9.771, 2.068, 19.509], [6.23, 2.035, 21.604], [2.0, 4.378, 14.059], [3.91, 3.77, 16.056], [4.478, 1.991, 23.562], [0.98, 1.996, 23.562], [3.039, 9.321, 18.841], [6.376, 2.127, 19.415], [9.73, 3.289, 23.189], [2.731, 10.011, 21.803], [9.78, 6.845, 19.343], [6.227, 3.286, 23.188], [9.305, 5.578, 17.705], [0.98, 7.244, 23.562], [9.733, 8.538, 23.191], [1.937, 3.563, 15.831], [2.73, 2.038, 21.603], [8.396, 8.291, 19.171], [4.48, 0.624, 22.088], [4.478, 5.872, 22.082], [7.914, 9.987, 18.237], [6.233, 7.284, 21.6], [4.464, 6.529, 19.911], [7.976, 1.991, 23.56], [2.566, 0.054, 14.947], [6.082, 9.25, 19.078], [2.464, 2.599, 19.464], [7.981, 7.241, 23.555], [0.979, 5.877, 22.086], [4.663, 10.322, 17.931], [0.976, 4.438, 23.615], [7.948, 5.97, 20.001], [5.809, 3.724, 18.412], [3.146, 8.385, 15.101], [4.478, 4.432, 23.61], [2.598, 7.348, 19.406], [1.077, 6.109, 19.987], [9.736, 2.04, 21.605], [2.731, 8.536, 23.189], [4.609, 6.284, 15.548], [3.957, 0.507, 16.258], [1.454, 1.82, 14.845], [8.182, 3.172, 19.184], [7.978, 4.433, 23.611], [1.15, 10.058, 16.336], [9.732, 10.01, 21.802], [7.995, 0.753, 19.997], [3.12, 4.248, 18.668], [6.229, 4.758, 21.797], [1.234, 10.192, 18.272], [5.046, 8.64, 16.832], [4.481, 7.239, 23.555], [2.729, 7.288, 21.602], [9.74, 7.29, 21.603], [3.76, 0.669, 13.255], [7.979, 5.873, 22.084], [0.964, 0.752, 20.033], [2.727, 4.76, 21.8], [7.98, 0.622, 22.089], [4.482, 9.681, 23.614], [7.978, 9.682, 23.614], [0.982, 9.686, 23.619], [4.528, 5.008, 17.513], [8.526, 0.401, 12.934], [9.234, 5.971, 12.43], [0.66, 8.278, 18.796], [7.553, 4.8, 18.401], [0.655, 2.974, 12.638], [2.974, 3.785, 9.958], [10.36, 1.182, 16.02], [8.049, 9.139, 16.455], [4.511, 4.542, 13.802], [8.611, 2.305, 12.426], [1.383, 6.982, 14.094], [5.417, 8.172, 13.629], [0.68, 3.39, 19.665], [9.149, 7.802, 14.407], [6.916, 6.26, 13.729], [9.165, 5.29, 14.997]]}, "structure_after_r2SCAN": {"cell_angstrom": [10.5, 10.5, 29.0], "elements": "Si Si Si O O Si O Si O O O O O Si O Si O Si O O O Si O O Si O O O O O Si Si Si O Si Si O Si O O O O Si O Si O O O O O Si Si O O O Si Si O O O Si O O Si O O O O O O O O O O Hf O Hf Hf Hf O O Hf O O O O O O Hf Hf O Hf Hf O O Hf Hf O O Hf Hf Hf O O O Hf O Hf O Hf Hf O O O O O Hf O O Hf O O O O O O O O O O Hf O O O O O Hf O O Hf O O O Hf Mg O O Mg Sr Mg Mg O Sr O Sr Sr O O O O", "tags": "0111111110000101010111011111001000110011111001111100000000010000100101112111222211211221122121221212212121112212111211221111212112112221212222211111111111111111", "positions_angstrom": [[6.223, 4.49, 6.75], [6.419, 4.65, 9.778], [8.208, 2.694, 10.901], [3.047, 2.876, 11.613], [9.187, 0.18, 14.638], [8.812, 6.508, 10.908], [7.816, 7.756, 11.056], [8.332, 6.395, 13.885], [3.55, 6.252, 12.252], [4.187, 0.811, 6.099], [7.568, 8.087, 6.201], [6.368, 3.982, 8.278], [7.666, 4.291, 6.002], [3.804, 7.754, 16.185], [9.73, 7.758, 7.682], [3.218, 1.262, 11.775], [4.166, 2.169, 8.293], [9.835, 5.012, 16.326], [9.373, 4.705, 7.936], [10.065, 3.387, 16.376], [9.806, 10.168, 11.615], [0.804, 9.916, 12.034], [4.89, 8.663, 6.554], [1.118, 9.711, 13.57], [8.297, 9.334, 14.841], [7.714, 5.614, 9.989], [7.166, 9.573, 13.696], [6.618, 9.804, 10.678], [3.679, 10.112, 8.393], [10.27, 10.38, 7.41], [7.43, 0.085, 9.512], [9.988, 9.17, 8.423], [6.169, 7.696, 7.01], [6.127, 0.39, 8.575], [6.522, 8.238, 10.235], [3.964, 6.594, 10.779], [9.416, 6.224, 5.652], [9.2, 7.764, 6.147], [9.466, 3.525, 10.25], [1.212, 4.527, 9.642], [1.729, 0.655, 11.393], [10.257, 6.902, 10.188], [1.206, 7.762, 10.093], [8.571, 9.499, 9.101], [10.389, 3.931, 8.949], [5.102, 7.758, 10.853], [8.106, 1.46, 9.866], [6.732, 3.449, 10.816], [2.654, 6.97, 9.821], [1.845, 1.865, 17.673], [9.216, 4.729, 6.306], [3.746, 9.859, 6.773], [6.428, 7.874, 8.633], [5.076, 3.48, 6.144], [2.205, 9.547, 6.232], [0.645, 10.102, 6.076], [0.906, 2.618, 6.407], [0.977, 9.071, 9.044], [0.717, 1.18, 5.604], [4.82, 5.248, 10.046], [3.995, 2.358, 6.673], [5.842, 6.102, 6.712], [2.51, 2.918, 6.281], [4.596, 0.791, 9.056], [4.328, 0.881, 10.61], [0.59, 2.769, 8.027], [10.373, 3.712, 5.73], [1.407, 8.432, 11.529], [10.183, 8.895, 5.381], [9.538, 0.79, 17.844], [0.853, 5.542, 16.148], [4.269, 1.448, 19.556], [9.545, 4.975, 21.681], [6.062, 6.389, 17.769], [6.191, 7.542, 19.355], [6.285, 1.108, 17.686], [0.796, 0.84, 21.974], [6.045, 8.749, 23.07], [2.541, 3.502, 23.073], [6.045, 10.222, 21.681], [2.995, 7.022, 17.426], [9.587, 2.276, 19.386], [6.044, 2.25, 21.488], [1.882, 4.472, 13.993], [3.714, 3.931, 16.032], [4.293, 2.205, 23.446], [0.795, 2.21, 23.446], [2.857, 9.517, 18.736], [6.201, 2.311, 19.302], [9.544, 3.504, 23.073], [2.546, 10.225, 21.687], [9.594, 7.049, 19.255], [6.042, 3.501, 23.072], [9.144, 5.74, 17.62], [0.795, 7.458, 23.446], [9.548, 8.753, 23.075], [1.764, 3.651, 15.784], [2.545, 2.253, 21.487], [8.207, 8.498, 19.092], [4.294, 0.838, 21.972], [4.292, 6.087, 21.966], [7.735, 10.175, 18.134], [6.048, 7.499, 21.484], [4.278, 6.725, 19.789], [7.79, 2.206, 23.444], [2.405, 0.152, 14.882], [5.896, 9.451, 18.958], [2.287, 2.775, 19.367], [7.796, 7.456, 23.44], [0.794, 6.092, 21.97], [4.48, 10.518, 17.824], [0.791, 4.652, 23.499], [7.759, 6.172, 19.884], [5.655, 3.892, 18.263], [2.964, 8.518, 15.008], [4.293, 4.647, 23.494], [2.412, 7.551, 19.315], [0.889, 6.316, 19.872], [9.551, 2.255, 21.489], [2.545, 8.751, 23.073], [4.442, 6.45, 15.465], [3.812, 0.692, 16.126], [1.284, 1.936, 14.747], [7.993, 3.375, 19.105], [7.793, 4.648, 23.495], [0.98, 10.206, 16.25], [9.547, 10.225, 21.686], [7.814, 0.949, 19.873], [2.975, 4.444, 18.654], [6.044, 4.972, 21.681], [1.045, 10.366, 18.181], [4.846, 8.818, 16.734], [4.296, 7.454, 23.439], [2.543, 7.502, 21.486], [9.555, 7.504, 21.487], [3.637, 0.68, 13.193], [7.793, 6.087, 21.968], [0.786, 0.961, 19.906], [2.542, 4.975, 21.684], [7.794, 0.837, 21.973], [4.297, 9.895, 23.498], [7.793, 9.897, 23.498], [0.797, 9.901, 23.503], [4.346, 5.195, 17.469], [8.455, 0.355, 12.813], [9.166, 5.996, 12.419], [0.468, 8.475, 18.687], [7.37, 4.997, 18.301], [0.607, 3.06, 12.579], [2.971, 3.877, 9.984], [10.172, 1.29, 15.9], [7.85, 9.244, 16.377], [4.424, 4.605, 13.825], [8.572, 2.274, 12.374], [1.232, 7.048, 14.07], [5.258, 8.231, 13.613], [0.506, 3.577, 19.521], [8.997, 7.845, 14.371], [6.777, 6.306, 13.619], [8.956, 5.326, 14.956]]}, "run_times": ["melt and quench of 2 cells with the learned potential PET-MAD, 64 runs (160 atoms): 1,977 to 6,755 s each on 4 vCPUs (AMD EPYC, Intel Xeon).", "r²SCAN relaxation, 128 runs (160 atoms): 87 to 1,146 s each on 16 vCPUs (AMD EPYC, Intel Xeon).", "HSE06 single point, 4 runs (160 atoms): 406 to 487 s each on 16 vCPUs (AMD EPYC)."]}